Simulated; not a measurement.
{"title": "A matched pair for the selective deposition of HfO₂: HfI₄, with aniline as the inhibitor, on Cu(111) and on SiO₂", "precursor": "HfI₄ [hafnium tetraiodide]", "inhibitor": "aniline", "co-reactant": "H₂O [water]", "series": ["Selective deposition: each precursor, after aniline, on two surfaces. The first is bare Cu(111), and the second is amorphous SiO₂ with 4.1 OH per nm²", "Selective deposition: HfI₄ [hafnium tetraiodide], after each inhibitor, on two surfaces. The first is bare Cu(111), and the second is amorphous SiO₂ with 4.1 OH per nm²"], "method": "Plane-wave PAW DFT, on periodic slabs. Learned potentials quenched any glass and proposed the poses and paths, and r²SCAN+rVV10 refined the lowest, so it gives the structures, bond lengths and charges. The other functionals' energies are single points on those structures, with hybrids only where the slab has a gap. A lower pose or path may exist, and only a few sorts of first reaction were searched. On a layer those were up to three sorts at what is left of the surface, and one attack on the inhibitor.", "known_errors": "Such calculations failed our test of whether they predict a measured selectivity. A kinetic rule, which we fixed beforehand, turned their energies into a call of growth on one surface, on the other, or with no selectivity. It was right for 22 of 50 published cases (44%), where always saying “no selectivity” is right for 25. Of the 25 selective cases it got 6 and had 3 backwards, and it called 9 of the other 25 selective. Where all the functionals agreed it was right for 19 of 38. On 24 further cases it got 11, as does that same guess. This tests the slabs, the energies and that rule together, and says nothing of any one energy's accuracy. The simpler comparisons of rates that are given here weren't tested themselves, and neither they nor the methods' agreement should be read as a forecast of whether or where a film grows. Each surface is one small, ideal patch, which is taken to stay as it is. A rate is that of the most reactive site that was found, however scarce, so a face with few such sites can seem as reactive as one with many. Steps, grain boundaries, dirt, later reactions, the precursor's decomposition in the gas and the growth of nuclei are left out, so a ratio of first steps' rates isn't a film's selectivity. This method's transition states missed our check against measurements: r²SCAN+rVV10 put 18 of 19, mostly of small molecules on silicon and metals, lower against the gas than experiments do, and was off by 0.38 eV on average (76% of their mean size, or 3.7 decades in a rate at 250 °C), and rev-vdW-DF2 by 0.30 eV (59%). A second check judged r²SCAN+rVV10's mean errors by pass marks that we fixed beforehand. Its measurements are mostly of small molecules, and its desorptions mostly of weakly bound ones, near 200 K. The 55 free-energy barriers to desorption from metals were 22% off, mostly too high, which passes, but is no better than guessing one value for all (rev-vdW-DF2 was 30% off, mostly too low, and misses). Without Au and Ag r²SCAN+rVV10's error is 32%, which would miss. The 31 on bare oxides and graphite were 18% off, which passes (rev-vdW-DF2 was 29% off, and misses). The 20 prefactors of desorption were 1.5 decades off, mostly too high, which only just passes, but is no better than guessing one value for all. The 16 free-energy barriers to a first reaction on metals were 26% off, mostly too low, which misses (rev-vdW-DF2 was 26% off, mostly too low, and misses). The 14 free-energy barriers to a layer's decomposition on metals were 51% off, mostly too high, which misses, and is no better than guessing one value for all (rev-vdW-DF2 was 50% off, and misses). The worst was four times too high, in a perfect layer that left its fragments no free site, and 3 more layers gave no value. The 10 chances that a precursor reacts at a collision were 4.2 decades off, too high in 8, which misses, and is no better than guessing one value for all (rev-vdW-DF2 was 4.0 decades off, too high in 8, and misses). About half of those references are our estimates from the dose that saturates a face, whereas the calculation is for its best site. The 12 chances that H₂ or CH₄ reacts at a collision with a metal were 1.6 decades off, too high in 12, which passes (rev-vdW-DF2 was 1.0 decades off, too high in 10, and passes). The 43 full layers' densities were 27% off, which misses. On metals the outcome was right for 42 of 43 molecules that react on heating, and 18 of 27 that leave whole, which misses. Another 5 of its slowest cases hadn't ended. No rate was checked for a precursor of Mo, Ru or Hf, on a native oxide, or for any precursor on a layer. The SiO₂ slab isn't in its lowest form. The values here count from the slab as it was prepared, unless they say otherwise.", "definitions": "Energies are electronic ones, in eV, with no zero-point term. A binding energy, a top and a reaction energy count from the surface and the molecule apart, and are negative where they lie lower. A reaction's top is its highest saddle, or what stands in for one, and its products may lie higher still. Its barrier is that top above the whole molecule's bound state, as it's given. No barrier was searched between that state and the gas or a path's start, so the desorption barrier is taken as the binding's size. A reaction's values are those of the site where its path was followed, and its product may lie lower at another. A table of the fastest reaction's rates takes each method's own fastest at each temperature. But on a layer each reaction's way in from the gas was followed too, and gives the top where it's the harder step. A layer's loss counts from the intact layer, with any co-reactant apart. It's that of one of the better-held molecules, so a weaker one may go sooner, and the last ones later. A method that has no value for it is given r²SCAN+rVV10's in the fates. Those and the uptakes are a freshly dosed layer's, before any co-reactant. A star marks what is bound to the surface, and ·H a molecule or ligand that has taken up a hydrogen.", "rates": {"about": "Rates are by transition-state theory, from each named method's energies on r²SCAN+rVV10's structures, with a value for each temperature. The spread is the range of the methods' logarithms. rev-vdW-DF2 and optB88-vdW are close kin, so their agreement shows little. Gases are ideal, with their translation, rigid rotation, symmetry number and spin. Calculated vibrations are r²SCAN+rVV10's harmonic ones, of the whole molecule and of the surface's light atoms that it engages. A small imaginary one counts as real, and any under 50 cm⁻¹ is raised to that. Vibrations from the clean face are r²SCAN+rVV10's harmonic ones for the same sort of state without the inhibitor, so they leave out any entropy that crowding takes. Estimated vibrations come from a rule of ours, which turns a gas's rigid motions into soft vibrations and is fitted to calculated ones, so their prefactors are only typical ones. On 919 calculated states, most of them outside that fit, it misses the free energy's thermal part by 12% on average (about 13-fold in a rate at 280 °C), and by far more with bulky ligands, so it's shifted to match a like calculated state where there is one. Every site is taken to cover 0.2 nm², to match the calculated one, to ignore its neighbours and to trap each molecule that strikes it while it's empty. Desorption follows from that by detailed balance. “At once” marks a constant over kT/h, about 10¹³ s⁻¹, where this theory fails and no spread is given. A reaction's rate is how fast an unreacted site is converted for good, if that were its only reaction. A product can fall back until its by-product leaves, or until a further step uses it up, which is assumed to take a second. Only the time that a site spends unreacted is counted, so a rate can exceed that step's. A layer's group that leaves as a molecule counts as lost only once it's in the gas. An H atom that splits off an arriving molecule on a metal is assumed not to return. The rate includes the wait for a molecule, so it can't exceed the collisions, and methods that all reach that limit may still differ on the barrier. Tunnelling, other conformers and a weakly bound molecule's free gliding are left out, so the spread isn't the whole error. These are single steps on an ideal face, and not rates of growth.", "celsius": [150, 250, 350], "pressures_Pa": {"precursor": 10, "inhibitor": 100, "co-reactant": 100}}, "surfaces": {"Cu(111)": {"is": "bare Cu(111)", "work_function_eV": {"r²SCAN+rVV10": 4.93}}, "SiO₂": {"is": "amorphous SiO₂ with 4.1 OH per nm²", "note": "This is one patch of 1.5 nm² of one glass, whose sites differ from each other and from other patches'. It has strained small rings, and hollows about 5 Å deep.", "its_form_here": "These are the values of another form of the surface, 0.02 eV below the prepared one in r²SCAN+rVV10, to which it relaxed once a molecule was taken off.", "slab's_band_edges_from_the_vacuum_eV": {"r²SCAN+rVV10": {"highest_filled": -7.92, "lowest_empty": -1.74}, "HSE06-D3(BJ)": {"highest_filled": -8.86, "lowest_empty": -1.55}}}}, "precursor_on_the_clean_surfaces": {"Cu(111)": {"cell": "0.88 nm², 64 atoms before the gas, 4×4 k-points and 510 eV", "whole_molecule": {"held_by": "7 bonds between its Hf and the face's Cu and 8 bonds between its I and the face's Cu", "shortest_distances_Å": {"its Hf to the face's Cu": 2.39, "its I to the face's Cu": 2.74}, "its_most_stretched_bond": "Hf–I, by 10%", "bader_charge_of_the_bound_molecule_e": -0.05, "binding_energy_eV": {"r²SCAN+rVV10": -2.83, "rev-vdW-DF2": -2.14, "optB88-vdW": -2.1, "spread": "0.73 eV (26%)"}, "vibrations": "calculated", "desorption": {"log10_prefactor_per_second_at_250_C": 17.4, "log10_rate_constant_per_second": {"r²SCAN+rVV10": [-15.0, -8.8], "rev-vdW-DF2": [-6.8, -2.1, 1.0], "optB88-vdW": [-6.3, -1.8, 1.3]}}}, "fastest_reaction_by_r²SCAN+rVV10_at_250_C": {"equation": "HfI₄ → HfI₃* + I*", "doubts": ["Some of these results are doubtful; see the notes after them."], "sort": "scission of its Hf–I bond", "lengths_at_its_top_Å": {"Hf–I, parting": 3.89}, "bader_charge_of_the_gas's_atoms_at_its_end_e": 0.03, "reaction_energy_eV": {"r²SCAN+rVV10": -2.74, "rev-vdW-DF2": -2.12, "optB88-vdW": -2.14, "spread": "0.62 eV (23%)"}, "vibrations": "calculated", "log10_prefactor_per_second_at_250_C": 12.3, "notes_on_the_results": {"doubts": ["By r²SCAN+rVV10 at 250 °C its product mostly falls back, so its rate rests on the assumed further step, and would be higher if that is quicker, as when its parts move apart on the metal or one of them desorbs."]}}}, "SiO₂": {"cell": "1.45 nm², 101 atoms before the gas, 1×1 k-points and 540 eV", "whole_molecule": {"held_by": "2 bonds between its Hf and the face's O and 1 hydrogen bond between its I and the face's H", "shortest_distances_Å": {"its Hf to the face's O": 2.27, "its I to the face's H": 2.64}, "its_most_stretched_bond": "Hf–I, by 6%", "bader_charge_of_the_bound_molecule_e": -0.02, "binding_energy_eV": {"r²SCAN+rVV10": -1.35, "rev-vdW-DF2": -1.09, "optB88-vdW": -1.35, "HSE06-D3(BJ)": -1.64, "ωB97M-V": -1.52, "spread": "0.55 eV (41%)"}, "vibrations": "calculated", "desorption": {"log10_prefactor_per_second_at_250_C": 18.6, "log10_rate_constant_per_second": {"r²SCAN+rVV10": [3.4, 6.3, 8.3], "rev-vdW-DF2": [6.5, 8.8, 10.4], "optB88-vdW": [3.4, 6.3, 8.3], "HSE06-D3(BJ)": [0.0, 3.5, 5.9], "ωB97M-V": [1.4, 4.7, 6.9], "spread": [6.5, 4.5]}}}, "fastest_reaction_by_r²SCAN+rVV10_at_250_C": {"equation": "O–H* + HfI₄ → O–HfI₃* + HI", "sort": "exchange of its I with the face's O–H", "lengths_at_its_top_Å": {"O–H, parting": 1.35, "H–I, forming": 1.8, "Hf–O, forming": 2.02}, "reaction_energy_with_the_by_product_in_the_gas_eV": {"r²SCAN+rVV10": -0.58, "rev-vdW-DF2": -0.41, "optB88-vdW": -0.64, "HSE06-D3(BJ)": -0.67, "ωB97M-V": -0.8, "spread": "0.39 eV (67%)"}, "the_same_with_the_product_settled_to_a_lower_form_which_the_rates_do_not_use_eV": {"r²SCAN+rVV10": -0.7, "rev-vdW-DF2": -0.58, "optB88-vdW": -0.75, "HSE06-D3(BJ)": -0.79, "ωB97M-V": -0.87, "spread": "0.29 eV (41%)"}, "desorption_barrier_of_the_by_product_eV": {"r²SCAN+rVV10": 0.32, "rev-vdW-DF2": 0.29, "optB88-vdW": 0.37, "HSE06-D3(BJ)": 0.41, "ωB97M-V": 0.3, "spread": "0.12 eV (38%)"}, "vibrations": "calculated", "log10_prefactor_per_second_at_250_C": 13.8}}}, "inhibitor_on_the_clean_surfaces": {"Cu(111)": {"cell": "0.88 nm², 64 atoms before the gas, 4×4 k-points and 510 eV", "whole_molecule": {"held_by": "1 bond between its N and the face's Cu", "shortest_distances_Å": {"its N to the face's Cu": 2.21}, "bader_charge_of_the_bound_molecule_e": 0.06, "binding_energy_eV": {"r²SCAN+rVV10": -1.18, "rev-vdW-DF2": -0.86, "optB88-vdW": -0.96, "spread": "0.32 eV (27%)"}, "vibrations": "calculated", "desorption": {"log10_prefactor_per_second_at_250_C": 17.2, "log10_rate_constant_per_second": {"r²SCAN+rVV10": [4.3, 6.8, 8.4], "rev-vdW-DF2": [8.1, 9.8, 11.0], "optB88-vdW": [6.9, 8.9, 10.2], "spread": [3.8, 3.0, 2.6]}}}, "fastest_reaction_by_r²SCAN+rVV10_at_250_C": {"equation": "aniline → NHPh* + H*, by N–H scission", "doubts": ["Some of these results are doubtful; see the notes after them."], "sort": "scission of its N–H bond", "lengths_at_its_top_Å": {"N–H, parting": 1.62}, "bader_charge_of_the_gas's_atoms_at_its_end_e": -0.78, "reaction_energy_eV": {"r²SCAN+rVV10": -0.78, "rev-vdW-DF2": -0.26, "optB88-vdW": -0.29, "spread": "0.52 eV (67%)"}, "vibrations": "calculated", "log10_prefactor_per_second_at_250_C": 12.5, "notes_on_the_results": {"doubts": ["By r²SCAN+rVV10 at 250 °C its H could return within a second, so its rate holds only if that H is carried off.", "Its reaction energy is that of a lower form of the product, to which no way was calculated."]}}, "other_reactions": [{"equation": "aniline → C₆H₆N* + H*, by C–H scission", "r²SCAN+rVV10": {"reaction_energy_eV": -0.48}}]}, "SiO₂": {"cell": "1.45 nm², 101 atoms before the gas, 1×1 k-points and 540 eV", "whole_molecule": {"held_by": "1 hydrogen bond between its N and the face's H", "shortest_distances_Å": {"its N to the face's H": 1.73}, "bader_charge_of_the_bound_molecule_e": 0.11, "binding_energy_eV": {"r²SCAN+rVV10": -1.13, "rev-vdW-DF2": -1.03, "optB88-vdW": -1.3, "HSE06-D3(BJ)": -1.16, "ωB97M-V": -1.17, "spread": "0.27 eV (24%)"}, "vibrations": "calculated", "desorption": {"log10_prefactor_per_second_at_250_C": 17.4, "log10_rate_constant_per_second": {"r²SCAN+rVV10": [5.1, 7.5, 9.0], "rev-vdW-DF2": [6.3, 8.5, 9.9], "optB88-vdW": [3.1, 5.8, 7.7], "HSE06-D3(BJ)": [4.7, 7.2, 8.8], "ωB97M-V": [4.7, 7.1, 8.7], "spread": [3.2, 2.7, 2.2]}}}, "fastest_reaction_by_r²SCAN+rVV10_at_250_C": {"equation": "OH* + aniline → NHPh* + H₂O", "doubts": ["Some of these results are doubtful; see the notes after them."], "sort": "condensation of its N–H with the face's O–H group", "lengths_at_its_top_Å": {"N–H, parting": 1.34, "O–H, parting": 1.34, "Si–N, forming": 1.85, "H–O, forming": 1.18}, "desorption_barrier_of_the_by_product_eV": {"r²SCAN+rVV10": 0.5, "rev-vdW-DF2": 0.38, "optB88-vdW": 0.46, "HSE06-D3(BJ)": 0.39, "ωB97M-V": 0.47, "spread": "0.12 eV (24%)"}, "vibrations": "calculated", "log10_prefactor_per_second_at_250_C": 11.8, "notes_on_the_results": {"doubts": ["An approximate top stands in for its transition state, so its rate is rough.", "Its top is a saddle that a separate search of ours found, and wasn't converged again here."]}}, "other_reactions": [{"equation": "aniline → NHPh* + H*, by N–H scission, opening one of the face's Si–O bonds", "r²SCAN+rVV10": {"reaction_energy_eV": -0.46}, "notes_on_the_results": {"doubts": ["At 250 °C its product mostly falls back."]}}]}}, "inhibitor_layers": {"Cu(111)": {"form": "a layer of C₆H₆N from aniline, held by N–Cu bonds (aniline → C₆H₆N* + ½ H₂)", "height_Å": 6.4, "bonds_to_the_face": {"N–Cu": {"for_each_molecule": 2.0, "mean_Å": 2.04}}, "share_of_the_face_hidden_from_above": 1.0, "widest_opening_from_above_Å": 0.1, "widest_opening_with_one_missing_Å": 1.8, "energy_of_adding_the_first_eV": {"r²SCAN+rVV10": -0.46, "rev-vdW-DF2": -0.1, "optB88-vdW": -0.18, "spread": "0.36 eV (78%)"}, "loss_by_H₂O": {"equation": "C₆H₆N* + H₂O → aniline + OH*", "doubts": ["Some of these results are doubtful; see the notes after them."], "reaction_energy_with_the_by_product_in_the_gas_eV": {"r²SCAN+rVV10": 0.24, "rev-vdW-DF2": 0.18, "optB88-vdW": 0.34, "spread": "0.16 eV (67%)"}, "the_same_with_the_product_settled_to_a_lower_form_which_the_rates_do_not_use_eV": {"r²SCAN+rVV10": 0.1, "rev-vdW-DF2": 0.03, "optB88-vdW": 0.17, "spread": "0.14 eV (140%)"}, "vibrations": "calculated", "log10_rate_per_molecule_per_second": {"r²SCAN+rVV10": [0.7, 0.9, 1.0], "rev-vdW-DF2": [-0.9, -0.4, 0.0], "optB88-vdW": [-0.5, 0.0, 0.3], "spread": [1.6, 1.3, 1.0]}, "notes_on_the_results": {"doubts": ["The layer is crowded, in that its weakest molecule gains 0.6 eV less than a lone one in r²SCAN+rVV10. Any one molecule's loss can relieve that, so a fast loss may only thin the layer."]}}, "notes_on_the_results": {"doubts": ["At 200 °C, with the inhibitor at 100 Pa and what it gives off at 0.1 Pa, this layer's free energy is about 1.2 eV a cell above that of the clean face, by r²SCAN+rVV10 and a lone molecule's thermal terms. So it would fill only with more of the inhibitor, or less of that gas."]}}, "SiO₂": {"form": "a layer of C₆H₆N from aniline, held by N–Si bonds, in place of some of the face's OH (aniline + OH* → C₆H₆N* + H₂O)", "molecules_in_the_cell": 5, "molecules_per_nm2": 3.4, "height_Å": 3.9, "bonds_to_the_face": {"N–Si": {"mean_Å": 1.7}}, "hydrogen_bonds": {"the face's O–H to its N": {"for_each_molecule": 0.2, "mean_Å": 1.78}, "its N–H to the face's O": {"for_each_molecule": 0.2, "mean_Å": 2.17}}, "share_of_the_face_hidden_from_above": 0.81, "widest_opening_from_above_Å": 3.2, "widest_opening_with_one_missing_Å": 4.3, "energy_of_adding_the_first_eV": {"r²SCAN+rVV10": 0.11, "rev-vdW-DF2": 0.12, "optB88-vdW": -0.07, "HSE06-D3(BJ)": -0.05, "ωB97M-V": 0.0, "spread": "0.19 eV (173%)"}, "notes_on_the_results": {"doubts": ["By r²SCAN+rVV10 this form wouldn't be taken up in 100 s at 100 Pa and then stay for a second, between 100 and 300 °C, so the layer may not form.", "At 200 °C, with the inhibitor at 100 Pa and what it gives off at 0.1 Pa, this layer's free energy is about 0.4 eV a cell above that of a layer of 1 molecule, by r²SCAN+rVV10 and a lone molecule's thermal terms. So it would fill only with more of the inhibitor, or less of that gas."]}}}, "precursor_on_a_full_layer": {"SiO₂": "It wasn't calculated, since this layer isn't shown to stay at any of these temperatures, by any of the methods."}, "precursor_on_a_layer_with_one_molecule_missing": {"Cu(111)": {"note": "These take the layer as given, though r²SCAN+rVV10 doesn't show it to stay at 350 °C.", "cell": "1.48 nm², with 199 atoms in the slab and its layer, 2×2 k-points and a cutoff of 510 eV", "whole_molecule": {"held_by": "no bond or hydrogen bond, going by distances", "shortest_distances_Å": {"its I to an inhibitor's H": 3.04}, "height_of_its_Hf_above_the_undisturbed_layer's_highest_heavy_atom_Å": 3.9, "bader_charge_of_the_bound_molecule_e": 0.03, "binding_energy_eV": {"r²SCAN+rVV10": -0.43, "rev-vdW-DF2": -0.4, "optB88-vdW": -0.61, "spread": "0.21 eV (49%)"}, "vibrations": "estimated", "desorption": {"log10_rate_constant_per_second": {"r²SCAN+rVV10": ["at once", "at once", "at once"], "rev-vdW-DF2": ["at once", "at once", "at once"], "optB88-vdW": [11.9, 13.0, "at once"]}}}, "other_reactions": [{"equation": "HfI₄ → HfI₃* + I*", "r²SCAN+rVV10": {"reaction_energy_eV": -0.44}, "notes_on_the_results": {"doubts": ["At 250 °C its product mostly falls back.", "Its other top is the higher in free energy by optB88-vdW, whose rate counts from that one."]}}]}, "SiO₂": "It wasn't calculated, since this layer isn't shown to stay at any of these temperatures, by any of the methods."}, "run_times": {"about": "Measured hours of all the calculations that this pair draws on, most of which other records share. A card is a GPU.", "programs": ["dft", "dft", "PET-MAD-S 1.6.0", "dft-python", "simple-dftd3 1.7"], "r²SCAN+rVV10": {"core_hours": 816.77}, "rev-vdW-DF2": {"core_hours": 188.57}, "optB88-vdW": {"core_hours": 157.63}, "HSE06-D3(BJ)": {"core_hours": 3.49, "card_hours": 0.12}, "ωB97M-V": {"core_hours": 13.44, "card_hours": 0.21}, "searches, and other runs": {"core_hours": 545.51, "card_hours": 0.21}}}